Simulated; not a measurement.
{"formula": "Cu2Ga2Te3S", "space_group": "C2", "property": "self-trapping of a carrier as a small polaron", "of": {"carrier": "electron"}, "method": {"name": "r²SCAN+rVV10 supercell at one k-point, searched from several distortions in PBEsol, with the carrier's self-interaction avoided by taking its energy from an orbital of the distorted, neutral cell and its forces from a run with a twentieth of it", "program": "VASP 6.6.1, with our DFT code for the permittivities", "known_error": "In 34 cases in oxides and halides, of which only three were free holes, it agreed with measurement on whether a carrier traps itself."}, "notes": ["A starting distortion around a single atom was calculated for Ga and Cu, and for no other element.", "Only a few of the crystal's bonds and sites were distorted, so a trap elsewhere isn't ruled out.", "The values leave out spin–orbit coupling.", "The remaining notes are on the crystal's structure and ground state.", "r²SCAN+rVV10 puts Cu's and Ag's filled d levels too high, so such a compound's gap is typically 0.6 to 1.1 eV too narrow, and can close."], "values": {"trapping_energy_eV": 0.0}, "structure": {"cell": {"a": 12.885, "b": 5.837, "c": 5.816, "beta": 116.17}, "sites": [["Cu", "4c", 0.113, 0, 0.8357], ["Ga", "4c", 0.1194, 0.4545, 0.3866], ["Te", "2a", 0, 0.7312, 0], ["Te", "4c", 0.2495, 0.7221, 0.7656], ["S", "2b", 0, 0.2252, 0.5]], "relaxed_in": "r²SCAN+rVV10", "starting_structure": "a calculated one, made by putting other elements into a structure from the Materials Project or the Crystallography Open Database and relaxing it with the learned potential PET-OMat"}, "ground_state": {"method": "r²SCAN+rVV10", "program": "our DFT code", "energy_above_hull_meV_per_atom": 29, "magnetic_order": "none"}, "notes_on_the_results": {"notes": ["The supercell has 48 atoms, and its images lie 10.9 Å apart. In that cell, at one mean-value k-point, away from Γ, VASP relaxed three starting distortions with PBEsol, in which none bound the electron, and then the likeliest of them with r²SCAN+rVV10. In r²SCAN+rVV10, at that k-point, the undistorted cell's lowest empty orbital is 35% on Ga, 34% on Te, 16% on S and 15% on Cu, counting only what lies within spheres about the atoms, which would miss much of it if it is s-like.", "No self-trapped electron was found. From the likeliest starting structure it spread too far to count as localised in both functionals, even when the forces that it exerts on the atoms were artificially increased. So the trapping energy is given as 0. A large polaron, wider than the cell, isn't ruled out."]}, "run_times": {"this_property": ["Our DFT code, r²SCAN single point, 2 runs (8 atoms): 10 s (48 k-points) and 20 s (200 k-points) on 4 vCPUs (AMD EPYC).", "Our DFT code, r²SCAN single point with band energies (8 atoms, 135 k-points, bands at 179 k-points): 17 s on 16 vCPUs (AMD EPYC).", "Our DFT code, r²SCAN single point with band energies (8 atoms, 135 k-points, bands at 5 k-points): 18 s on 4 vCPUs (AMD EPYC).", "Our DFT code, r²SCAN DFPT Γ-point phonons, permittivity and Born charges with their ground state (8 atoms, 135 k-points, 320-point k-mesh for the density and further k-points of its own for the field's response): 5.6 min on 4 vCPUs (AMD EPYC 9R45).", "pydefect, finite-size charge corrections: 2 s on 4 vCPUs (Intel Xeon)."]}}